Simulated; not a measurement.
{"formula": "Lu3TaO7", "space_group": "C222_1", "property": "lattice thermal conductivity", "of": {"temperature_K": 300}, "method": {"name": "harmonic phonons by finite displacements in r²SCAN", "program": "Our DFT code for the forces and phonopy 4.13 for the interpolation, with our own scripts for the force constants and sums", "known_error": "In our tests of r²SCAN, 11 of 136 crystals with a measured structure had an imaginary mode, and in 7 crystals whose lowest mode was at 20i to 73i cm⁻¹, VASP's lay within 9 cm⁻¹ of it."}, "notes": ["Wavevectors q are in the reciprocal axes of the conventional cell. After ≡ comes the shortest equivalent one.", "The values leave out spin–orbit coupling.", "The remaining notes are on the crystal's structure and ground state.", "In a wide-gap oxide of Ti, V, Nb, Ta, Mo or W, the gap in r²SCAN is typically 0 to 15% below the measured edge of absorption, by our tests.", "With spin–orbit coupling a gap in r²SCAN is usually too narrow, so it needn't be nearer the real one than the gap without."], "caution": "Some of these results are doubtful; see the notes after them.", "structure": {"cell": {"a": 7.437, "b": 10.325, "c": 7.306}, "sites": [["Lu", "4a", 0.0393, 0, 0], ["Lu", "8c", 0.2321, 0.2675, 0.7595], ["Ta", "4a", 0.5028, 0, 0], ["O", "4b", 0, 0.1291, 0.25], ["O", "4b", 0, 0.5727, 0.25], ["O", "4b", 0, 0.8596, 0.25], ["O", "8c", 0.1794, 0.3698, 0.0477], ["O", "8c", 0.2075, 0.3763, 0.475]], "relaxed_in": "r²SCAN", "starting_structure": "a calculated one from the Materials Project"}, "values": {"conductivity_W_per_m_K": null}, "ground_state": {"method": "r²SCAN", "program": "our DFT code", "energy_above_hull_meV_per_atom": 14, "magnetic_order": "none"}, "notes_on_the_results": {"notes": ["No conductivity was calculated, since the Boltzmann equation needs every phonon to be real.", "There are imaginary modes at 1 of the 6 wavevectors that were calculated. The lowest calculated mode is 12i cm⁻¹ at the zone-boundary point q = (1, 0, 0) ≡ (0, 1, 0). It has 65% of its kinetic energy on Lu and 33% on O. O moves furthest. So the crystal would probably distort at 0 K, unless zero-point motion prevents it. Heat can make such a structure stable, which harmonic phonons can't show.", "The remaining notes are on the crystal's structure and ground state.", "Another structure of this formula, one built by analogy with a form of Er₃TaO₇, in space group P-1, lies 6 meV per atom below the crystal."]}, "run_times": {"this_property": ["Our DFT code, r²SCAN single point (22 atoms, 4×4×4 k-mesh): 39 s on 4 vCPUs (AMD EPYC).", "Our DFT code, r²SCAN single point, 157 runs: from 14 s (22 atoms, 4×4×4 k-mesh) to 57 s (44 atoms, 32 k-points) on 16 vCPUs (AMD EPYC), summing to 85 min.", "Our DFT code, r²SCAN DFPT permittivity and Born charges with their ground state (22 atoms, 36 k-points, further k-points of its own for the field's response): 60 s on 4 vCPUs (AMD EPYC 9R45).", "phonopy, phonon spectrum and thermal properties from given force constants (22 atoms): 4 s on 4 vCPUs (AMD EPYC).", "phonopy, phonon density of states from given force constants (22 atoms): 2 s on 4 vCPUs (AMD EPYC).", "Together these used 23 vCPU-hours."]}}